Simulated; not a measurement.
{"formula": "CuMg4Al9Si9O36", "space_group": "P2", "property": "electric field gradients and quadrupole couplings", "method": {"name": "r²SCAN", "program": "dft", "known_error": "In our tests on 74 crystals, 83 quadrupole couplings of various elements lay typically 10% from the measured ones, and within 25% four times in five, though small ones can be far off."}, "notes": ["The gradients are for atoms at rest. Vzz is the tensor's principal value of largest size. A coupling is the size of eQVzz/h, for the isotope's tabulated quadrupole moment Q (Stone, IAEA, INDC(NDS)-0833, 2021). A site's number counts its element's sites in the structure's order.", "The remaining notes are on the crystal's structure and ground state.", "r²SCAN binds monovalent Cu in oxides too weakly against divalent Cu and the metal, by about 0.1 eV for each Cu atom in our test against measurement. So it makes Cu₂O unstable against CuO and Cu, though the real one is stable.", "r²SCAN puts Cu's and Ag's filled d levels too high, so such a compound's gap is typically 0.8 to 1.5 eV too narrow, and can close."], "caution": "Some of these results are doubtful; see the notes after them.", "structure": {"cell": {"a": 9.725, "b": 9.417, "c": 9.75, "beta": 119.55}, "sites": [["Cu", "1a", 0, -0.0159, 0], ["Mg", "2e", 0.3398, 0.7351, 0.6769], ["Mg", "2e", 0.3415, 0.2375, 0.6793], ["Al", "1b", 0, 0.2357, 0.5], ["Al", "1b", 0, 0.7375, 0.5], ["Al", "1c", 0.5, 0.2387, 0], ["Al", "1d", 0.5, 0.2413, 0.5], ["Al", "1d", 0.5, 0.7332, 0.5], ["Al", "2e", 0.2576, 0.4868, 0.8923], ["Al", "2e", 0.3541, 0.9868, 0.1014], ["Si", "1c", 0.5, 0.7355, 0], ["Si", "2e", 0.0959, 0.9864, 0.7279], ["Si", "2e", 0.1158, 0.4883, 0.3866], ["Si", "2e", 0.2743, 0.9856, 0.392], ["Si", "2e", 0.3728, 0.4872, 0.2681], ["O", "2e", 0.0598, 0.4968, 0.7551], ["O", "2e", 0.0931, 0.9838, 0.3504], ["O", "2e", 0.1371, 0.1272, 0.6579], ["O", "2e", 0.1389, 0.8449, 0.6594], ["O", "2e", 0.1425, 0.3437, 0.4909], ["O", "2e", 0.147, 0.629, 0.4988], ["O", "2e", 0.1678, 0.9865, 0.9191], ["O", "2e", 0.2466, 0.4893, 0.3311], ["O", "2e", 0.2824, 0.9781, 0.2326], ["O", "2e", 0.2915, 0.4879, 0.0831], ["O", "2e", 0.3469, 0.3421, 0.8592], ["O", "2e", 0.3532, 0.1288, 0.4934], ["O", "2e", 0.354, 0.6404, 0.8721], ["O", "2e", 0.3576, 0.8469, 0.502], ["O", "2e", 0.4673, 0.834, 0.1182], ["O", "2e", 0.4765, 0.1297, 0.1331], ["O", "2e", 0.4838, 0.3471, 0.3462], ["O", "2e", 0.4842, 0.6281, 0.3453]], "relaxed_in": "r²SCAN", "starting_structure": "a calculated one from the Materials Project"}, "values": {"sites": {"Cu": {"Vzz_1e21_V_per_m2": 7.19, "asymmetry": 0.24, "Vzz_axis": "along b", "isotope": "63Cu", "quadrupole_coupling_size_MHz": 38.2, "highest_NQR_line_MHz": 19.3}, "Mg1": {"Vzz_1e21_V_per_m2": 1.16, "asymmetry": 0.74, "isotope": "25Mg", "quadrupole_coupling_size_MHz": 5.6, "highest_NQR_line_MHz": 1.55}, "Mg2": {"Vzz_1e21_V_per_m2": 1.21, "asymmetry": 0.95, "isotope": "25Mg", "quadrupole_coupling_size_MHz": 5.8, "highest_NQR_line_MHz": 1.55}, "Al1": {"Vzz_1e21_V_per_m2": 2.26, "asymmetry": 0.32, "isotope": "27Al", "quadrupole_coupling_size_MHz": 8.0, "highest_NQR_line_MHz": 2.35}, "Al2": {"Vzz_1e21_V_per_m2": 2.58, "asymmetry": 0.46, "isotope": "27Al", "quadrupole_coupling_size_MHz": 9.16, "highest_NQR_line_MHz": 2.65}, "Al3": {"Vzz_1e21_V_per_m2": 2.13, "asymmetry": 0.6, "isotope": "27Al", "quadrupole_coupling_size_MHz": 7.55, "highest_NQR_line_MHz": 2.13}, "Al4": {"Vzz_1e21_V_per_m2": 2.71, "asymmetry": 0.18, "isotope": "27Al", "quadrupole_coupling_size_MHz": 9.61, "highest_NQR_line_MHz": 2.87}, "Al5": {"Vzz_1e21_V_per_m2": 3.12, "asymmetry": 0.27, "isotope": "27Al", "quadrupole_coupling_size_MHz": 11.1, "highest_NQR_line_MHz": 3.28}, "Al6": {"Vzz_1e21_V_per_m2": 1.61, "asymmetry": 0.37, "isotope": "27Al", "quadrupole_coupling_size_MHz": 5.72, "highest_NQR_line_MHz": 1.67}, "Al7": {"Vzz_1e21_V_per_m2": -2.09, "asymmetry": 0.91, "isotope": "27Al", "quadrupole_coupling_size_MHz": 7.41, "highest_NQR_line_MHz": 1.99}, "Si1": {"Vzz_1e21_V_per_m2": 1.57, "asymmetry": 0.72}, "Si2": {"Vzz_1e21_V_per_m2": 1.93, "asymmetry": 0.4}, "Si3": {"Vzz_1e21_V_per_m2": -1.56, "asymmetry": 0.29}, "Si4": {"Vzz_1e21_V_per_m2": 0.96, "asymmetry": 0.95}, "Si5": {"Vzz_1e21_V_per_m2": -2.8, "asymmetry": 0.51}, "O1": {"Vzz_1e21_V_per_m2": 7.03, "asymmetry": 0.04, "isotope": "17O", "quadrupole_coupling_size_MHz": 4.35, "highest_NQR_line_MHz": 1.31}, "O2": {"Vzz_1e21_V_per_m2": 9.12, "asymmetry": 0.04, "isotope": "17O", "quadrupole_coupling_size_MHz": 5.65, "highest_NQR_line_MHz": 1.69}, "O3": {"Vzz_1e21_V_per_m2": 6.43, "asymmetry": 0.74, "isotope": "17O", "quadrupole_coupling_size_MHz": 3.98, "highest_NQR_line_MHz": 1.1}, "O4": {"Vzz_1e21_V_per_m2": 6.26, "asymmetry": 0.82, "isotope": "17O", "quadrupole_coupling_size_MHz": 3.87, "highest_NQR_line_MHz": 1.06}, "O5": {"Vzz_1e21_V_per_m2": 6.04, "asymmetry": 0.68, "isotope": "17O", "quadrupole_coupling_size_MHz": 3.74, "highest_NQR_line_MHz": 1.04}, "O6": {"Vzz_1e21_V_per_m2": 5.79, "asymmetry": 0.73, "isotope": "17O", "quadrupole_coupling_size_MHz": 3.58, "highest_NQR_line_MHz": 0.991}, "O7": {"Vzz_1e21_V_per_m2": -6.74, "asymmetry": 0.7, "isotope": "17O", "quadrupole_coupling_size_MHz": 4.17, "highest_NQR_line_MHz": 1.16}, "O8": {"Vzz_1e21_V_per_m2": 9.74, "asymmetry": 0.06, "isotope": "17O", "quadrupole_coupling_size_MHz": 6.03, "highest_NQR_line_MHz": 1.81}, "O9": {"Vzz_1e21_V_per_m2": 6.28, "asymmetry": 0.38, "isotope": "17O", "quadrupole_coupling_size_MHz": 3.89, "highest_NQR_line_MHz": 1.14}, "O10": {"Vzz_1e21_V_per_m2": 6.96, "asymmetry": 0.07, "isotope": "17O", "quadrupole_coupling_size_MHz": 4.31, "highest_NQR_line_MHz": 1.29}, "O11": {"Vzz_1e21_V_per_m2": -3.2, "asymmetry": 0.75, "isotope": "17O", "quadrupole_coupling_size_MHz": 1.98, "highest_NQR_line_MHz": 0.546}, "O12": {"Vzz_1e21_V_per_m2": 5.7, "asymmetry": 0.77, "isotope": "17O", "quadrupole_coupling_size_MHz": 3.53, "highest_NQR_line_MHz": 0.97}, "O13": {"Vzz_1e21_V_per_m2": 5.63, "asymmetry": 0.68, "isotope": "17O", "quadrupole_coupling_size_MHz": 3.49, "highest_NQR_line_MHz": 0.973}, "O14": {"Vzz_1e21_V_per_m2": 5.43, "asymmetry": 0.83, "isotope": "17O", "quadrupole_coupling_size_MHz": 3.36, "highest_NQR_line_MHz": 0.914}, "O15": {"Vzz_1e21_V_per_m2": 5.59, "asymmetry": 0.89, "isotope": "17O", "quadrupole_coupling_size_MHz": 3.46, "highest_NQR_line_MHz": 0.932}, "O16": {"Vzz_1e21_V_per_m2": -3.78, "asymmetry": 0.49, "isotope": "17O", "quadrupole_coupling_size_MHz": 2.34, "highest_NQR_line_MHz": 0.674}, "O17": {"Vzz_1e21_V_per_m2": 5.83, "asymmetry": 0.75, "isotope": "17O", "quadrupole_coupling_size_MHz": 3.61, "highest_NQR_line_MHz": 0.995}, "O18": {"Vzz_1e21_V_per_m2": 5.59, "asymmetry": 0.84, "isotope": "17O", "quadrupole_coupling_size_MHz": 3.46, "highest_NQR_line_MHz": 0.939}}}, "ground_state": {"method": "r²SCAN", "program": "dft", "energy_above_hull_meV_per_atom": 36, "magnetic_order": "none"}, "notes_on_the_results": {"notes": ["By Löwdin's projections, Cu's d orbitals hold 9.87 electrons, and dxy + dx²−y² − (dxz + dyz)/2 − dz² is −0.02, with z along the axis of Vzz. These counts move charge from anions to cations, so they compare only between sites with like neighbours, and to about 0.03 electron. A positive imbalance makes Vzz more positive, but uneven p orbitals, which aren't counted, often outweigh it.", "Where the asymmetry is near 1, Vzz's sign and axis say little."]}, "run_times": {"this_property": ["r²SCAN single point with electric field gradients (59 atoms, 60 k-points): 43 s on 16 vCPUs (AMD EPYC).", "r²SCAN single point (59 atoms, 60 k-points): 80 s on 16 vCPUs (AMD EPYC).", "Together these used 33 vCPU-minutes."]}}